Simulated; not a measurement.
{"formula": "NaCd2CrF8", "space_group": "Cmmm", "property": "orbital make-up of the electronic states", "method": {"name": "r²SCAN+U (U = 1 eV on Cr), with Löwdin's projections of the states", "program": "our DFT code", "known_error": "In our tests on eleven compounds of Cr to Ni, VASP's U, which acts on other orbitals than our DFT code's, gave the d states 1 to 9 points more of the valence edge, in one made the lowest empty state another band's, and moved the d states' centre up by up to 0.4 eV and the anion's p down by up to 0.6 in the five where those were compared, while another choice of orbitals often changes a share by 10 to 60% of itself."}, "notes": ["Our DFT code projects the states on free atoms' orbitals, made orthogonal by Löwdin's method, and our own script averages over energy, so counts and shares are approximate.", "A shell's centre is the mean energy of the middle 80% of its filled states, over all its element's atoms, and its marks are the means around their 10% and 90% points. Its count includes its share of the bonds, so a formally empty shell has one too.", "What a shell has below the lowest energy that is counted, as in the 2s bands of N, O and F, is left out, so its count can be short.", "In our tests against measurement (in arXiv:1505.05245 and arXiv:2007.11150), r²SCAN put the d states of Zn and Cd 1.6 to 3.2 eV too high.", "Energies are from the valence-band top, and states are counted down to −12 eV, or −17 for Cd 4d. A shell may have gaps between its marks, so its centre is a mean and needn't be a level. Weight in a distant band can pull a mark far out, and the centre too.", "The U lowers the filled states of the shell that it acts on and raises the empty ones, so these figures depend on its size.", "The shares of the highest filled and the lowest empty state are means over any states that are degenerate with them. Those within 0.3 eV can differ, since a flatter band nearby can outweigh that state.", "The rest of the states lies in shells that aren't named, such as most elements' outer s, or in no orbital, as between the atoms. Most metals' empty p shells aren't projected on, so their neighbours' counts and shares take in part of that weight.", "The remaining notes are on the crystal's structure and ground state.", "In our tests on five chlorides and bromides, the gap in r²SCAN with a U was up to 1.5 eV too narrow. We have tested no fluoride, whose gap may be several eV too narrow.", "r²SCAN+U can choose the wrong magnetic order, or give one to a crystal that really has none."], "caution": "The crystal's structure or ground state is in some doubt; see the notes after the results.", "structure": {"cell": {"a": 6.967, "b": 7.003, "c": 6.829}, "sites": [["Na", "2a", 0, 0, 0], ["Cd", "4l", 0, 0.5, 0.2511], ["Cr", "2d", 0, 0, 0.5], ["F", "4g", 0.3067, 0, 0], ["F", "4h", 0.2793, 0, 0.5], ["F", "8n", 0, 0.1849, 0.2942]], "relaxed_in": "r²SCAN+U (U = 1 eV on Cr)", "starting_structure": "a calculated one from the Alexandria database"}, "values": {"filled_shells": {"Cd 4d": {"electrons_per_atom": 9.9, "centre_eV": -6.01, "lower_mark_eV": -6.7, "upper_mark_eV": -3.3}, "Cr 3d": {"electrons_per_atom": 3.8, "centre_eV": -1.86, "lower_mark_eV": -4.9, "upper_mark_eV": 0.0}, "F 2p": {"electrons_per_atom": 5.7, "centre_eV": -3.18, "lower_mark_eV": -5.4, "upper_mark_eV": -1.8}}, "shares_within_0.3_eV_of_the_valence_band_top_percent": {"Cr 3d": 68, "F 2p": 28, "Cd 4d": 1, "the rest": 4}, "shares_within_0.3_eV_of_the_conduction_band_bottom_percent": {"Cr 3d": 67, "F 2p": 12, "the rest": 21}, "shares_of_the_highest_filled_state_percent": {"Cr 3d": 65, "F 2p": 32, "Cd 4d": 1, "the rest": 3}, "shares_of_the_lowest_empty_state_percent": {"Cr 3d": 67, "F 2p": 9, "the rest": 24}, "other_spins_edge_below_the_valence_band_top_eV": 1.39, "other_spins_edge_above_the_conduction_band_bottom_eV": 0.31, "top_and_bottom_have_opposite_spins": false}, "ground_state": {"method": "r²SCAN+U", "program": "our DFT code", "energy_above_hull_meV_per_atom": 32, "magnetic_order": "ferromagnetic", "kind_of_order_is_decided_in_this_method": false}, "notes_on_the_results": {"notes": ["The remaining notes are on the crystal's structure and ground state.", "The magnetic order is undecided, since the lowest states are too close to rank with confidence.", "The gap depends on the order: in r²SCAN+U and on the same k-points, another state, with opposed spins and no net moment, has a gap that is 0.08 eV wider."]}, "run_times": {"this_property": ["Our DFT code, r²SCAN+U single point with density of states (12 atoms, 100 k-points, 968-point k-mesh for the density of states, spin-polarised): 24 s on 16 vCPUs (Intel Xeon)."]}}